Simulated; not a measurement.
{"formula": "Ca2IrAgC", "space_group": "P4/mmm", "property": "Bader charges", "method": {"name": "r²SCAN, with Bader's analysis of the density", "program": "our DFT code", "known_error": "In our tests on over 100 crystals, our DFT code's and VASP's mean charges of an element differed by 0.01 e in the median, and by about 0.3 e at most, in perchlorates, where our DFT code's match a calculation with all the electrons."}, "notes": ["A Bader charge is not an oxidation state: in a salt it's usually smaller, and in an alloy it also counts how the atoms share the space.", "Our own script averages the atoms' charges, and gives any maximum of the density on a bond between two like atoms of a non-metal or metalloid to those atoms.", "Electrons between the atoms, as in an electride, count as an atom's unless the density has a maximum there.", "The values leave out spin–orbit coupling."], "structure": {"cell": {"a": 5.138, "c": 3.822}, "sites": [["Ca", "2e", 0, 0.5, 0.5], ["Ir", "1a", 0, 0, 0], ["Ag", "1c", 0.5, 0.5, 0], ["C", "1b", 0, 0, 0.5]], "relaxed_in": "r²SCAN", "starting_structure": "a calculated one from the Alexandria database"}, "values": {"mean_charges_e": {"Ca": 1.42, "Ir": -0.65, "Ag": -0.9, "C": -1.28}, "mean_basin_volumes_Å3": {"Ca": 13.7, "Ir": 28.2, "Ag": 31.8, "C": 13.4}}, "ground_state": {"method": "r²SCAN", "program": "our DFT code", "energy_above_hull_meV_per_atom": 24, "magnetic_order": "none"}, "run_times": {"this_property": ["Our DFT code, r²SCAN single point with Bader charges (5 atoms, 882 k-points): 13 s on 4 vCPUs (AMD EPYC)."]}}